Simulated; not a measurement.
{"formula": "PtSbSe", "space_group": "P2_13", "property": "relaxed structure and formation energy", "method": {"name": "r²SCAN", "program": "our DFT code", "known_error": "On compounds other than oxides and halides in our tests, it missed measured formation enthalpies by 0.06 eV per atom and volumes by 1.6% on average. Its competing phases and elements may have used any of our builds. Put on one zero, their energies agreed within 0.13 meV per atom in nine of ten, but about one magnetic run in fifty ended in another state."}, "notes": ["A learned potential took the relaxation's first steps, and DFT finished it. No distortion of lower symmetry was looked for, except any that an order of spins or orbitals brings, so the crystal may be unstable against one.", "The values with spin–orbit coupling rest on a further run, with no atom moved. All the others leave it out. In our tests on six compounds, our DFT code and VASP differed by 0.01 eV per atom on average in the coupling's effect on the formation energy.", "The hull is built from a list of measured and predicted phases of these elements, in the same method. Most of those were relaxed by a learned potential and then loosely by DFT, which in a few left the potential's cell as it was.", "In our tests the cohesive energies of 22 transition metals missed by 0.4 eV per atom on average, and a compound carries its elements' errors in proportion.", "The states at the Fermi level are averaged over about 0.1 eV.", "The formation energy is relative to fcc Pt, rhombohedral Sb and trigonal Se.", "Our list of phases has no other structure of this formula, so none was compared."], "structure": {"cell": {"a": 6.39}, "sites": [["Pt", "4a", 0.0002, 0.0002, 0.0002], ["Sb", "4a", 0.6234, 0.6234, 0.6234], ["Se", "4a", 0.3815, 0.3815, 0.3815]], "relaxed_in": "r²SCAN", "before_relaxation": {"source": "a calculated one from the Materials Project", "space_group": "P2_13", "cell": {"a": 6.39}, "sites": [["Pt", "4a", 0.0001, 0.0001, 0.0001], ["Sb", "4a", 0.623, 0.623, 0.623], ["Se", "4a", 0.3808, 0.3808, 0.3808]]}}, "values": {"formation_energy_eV_per_atom": -0.472, "energy_above_hull_meV_per_atom": 22, "cohesive_energy_eV_per_atom": 4.06, "band_gap_eV": 0.0, "states_at_fermi_level_per_eV_per_atom": 0.44, "unenhanced_sommerfeld_coefficient_mJ_per_K2_per_mol_of_atoms": 1.03, "density_g_per_cm3": 10.08, "volume_Å3_per_atom": 21.74, "magnetic_order": "none", "formation_energy_with_spin_orbit_eV_per_atom": -0.447, "band_gap_with_spin_orbit_eV": 0.0, "states_at_fermi_level_with_spin_orbit_per_eV_per_atom": 0.46, "dimensions_of_bonding": 3, "is_polar": false, "nearest_neighbours_Å": {"Pt–Sb": 2.65, "Pt–Se": 2.66}, "neighbours": {"Pt": "3 Sb at 2.65 Å and 3 Se at 2.66 Å", "Sb": "3 Pt at 2.65 Å and 1 Se at 2.68 Å [6 more Se at 3.57 to 3.62 Å]", "Se": "3 Pt at 2.66 Å and 1 Sb at 2.68 Å"}, "shortest_distances_of_other_pairs_Å": {"Sb–Sb": 3.91}, "lowest_mixture_of_other_formulas": [{"formula": "PtSb2", "space_group": "Pa-3", "share_of_atoms": 0.5, "formation_energy_eV_per_atom": -0.53, "structure_is_from": "the Materials Project"}, {"formula": "PtSe2", "space_group": "P-3m1", "share_of_atoms": 0.5, "formation_energy_eV_per_atom": -0.458, "structure_is_from": "the Materials Project"}], "energy_above_that_mixture_meV_per_atom": 22}, "notes_on_the_results": {"notes": ["Through its 3 Se, Pt shares corners with 6 Pt (Pt–Se–Pt 116°). That count leaves out Sb.", "The relaxed crystal is itself among the listed phases, one from the Materials Project, and the Materials Project or the COD lists a sample in its space group.", "No lower state came from starting with parallel spins."]}, "run_times": {"relaxation_and_ground_state": ["Our DFT code, r²SCAN single point, 5 runs (12 atoms): from 6 s (128 k-points, light settings) to 16 s (432 k-points) on 4 vCPUs (AMD EPYC), summing to 54 s.", "Our DFT code, r²SCAN relaxation (12 atoms, 128 k-points, 5 steps): 14 s on 4 vCPUs (AMD EPYC).", "Our DFT code, r²SCAN single point with band energies (12 atoms, 250 k-points, bands at 60 k-points): 12 s on 16 vCPUs (AMD EPYC).", "Our DFT code, r²SCAN single point with density of states (12 atoms, 5×5×5 k-mesh, 10×10×10 k-mesh for the density of states): 10 s on 16 vCPUs (AMD EPYC).", "Our DFT code, r²SCAN+SOC single point with density of states (12 atoms, 5×5×5 k-mesh, 10×10×10 k-mesh for the density of states): 45 s on 16 vCPUs (AMD EPYC).", "Together these used 22 vCPU-minutes."]}}